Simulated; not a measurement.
{"material": "amorphous Ge₀.₈Mg₀.₂O₁.₈ on GaN", "family": "amorphous insulators on GaN and silicon carbide", "design": {"channel": "GaN", "host": "Ge", "guest": "Mg", "share": 0.2, "nitrogen": 0}, "what": "one cell of amorphous Ge₀.₈Mg₀.₂O₁.₈", "formula": "Mg8Ge32O72", "method": "Quenched from the melt with the learned potential PET-MAD, which also gave the vibrations, and relaxed with its cell in r²SCAN (our DFT code). The gap with vibrations is from one snapshot, so its difference from the gap at rest is noisy. A gap is at Γ. It passes over one filled level for every 20 anions, and up to as many empty ones that are spread over fewer than ten atoms. The optical permittivity is from r²SCAN in VASP.", "check_against_measurements": {"summary": "Barriers for holes were compared with 18 photoemission values from three groups, mostly of simple oxides on GaN. A change of insulator within one group's values was 0.63 eV off, against 1.03 eV for predicting no change, but among the metal oxides alone it was hardly better than predicting no change. Barriers for electrons failed the same check (1.6 eV off, no better than no change), and oxynitrides, the interface's own dipole and the other properties are unchecked.", "properties": {"barrier for holes": {"bar": "missed, with an error in a change of 0.63 eV, where 0.5 was allowed and predicting no change gives 1.03", "least_change_taken_as_resolved": "0.65 eV"}}, "failed": {"barrier for electrons": "an error in a change of 1.63 eV, against a bar of 0.50 and 1.60 for predicting no change"}}, "known_limit": "Against 12 measured cases on GaN and SiC, ten of this method's conduction edges were within about 0.8 eV, as often high as low. MgO's was about 3 eV too low, and that of an oxide of Al and Ti 1.5 eV too high. So a change in the barrier for electrons between insulators was no better than predicting none.", "caveats": ["By our own rule, a cell is partly crystallised if its cations' strongest Bragg peak is over half a perfect crystal's. Glassy ones have 0.15 to 0.4 of it, and some lie between.", "The hybrid's gaps of these glasses can miss those of real films by about 2 eV either way. Silica's is 9.9 eV against a measured 8.9 (Afanas'ev and Stesmans, 2000), and MgO's barriers on GaN are 2.3 eV for holes and 0.1 for electrons, against a measured 1.2 and 2.8 (Supardan and colleagues, 2019)."], "quench_ps": 14.4, "partly_crystallised": false, "density_g_cm3": 3.974, "optical_permittivity_zz": 2.83, "gap_ev": {"r2scan": 3.393, "hse06": 4.6, "dielectric_dependent_pbe0": 6.442, "dielectric_dependent_pbe0_with_vibrations": 6.199}, "cations": {"Ge": {"anions_around": 4.344, "median_bond_angstrom": 1.771}, "Mg": {"anions_around": 5.0, "median_bond_angstrom": 2.077}}, "largest_force_left_ev_angstrom": 0.05, "structure_from_learned_potential": {"lattice_angstrom": [[11.693, 0.0, 0.0], [0.0, 11.693, 0.0], [0.0, 0.0, 11.693]], "sites_fractional": [["O", 0.8879, 0.1647, 0.9508], ["O", 0.8108, 0.9344, 0.1183], ["O", 0.7373, 0.4913, 0.2121], ["Ge", 0.823, 0.6009, 0.272], ["Ge", 0.3635, 0.477, 0.0614], ["O", 0.8366, 0.0898, 0.255], ["O", 0.6393, 0.289, 0.2547], ["Ge", 0.1138, 0.4572, 0.1488], ["Ge", 0.6112, 0.7291, 0.3358], ["O", 0.2331, 0.1614, 0.3144], ["Ge", 0.7486, 0.1474, 0.6112], ["O", 0.4082, 0.9776, 0.2751], ["O", 0.736, 0.658, 0.3782], ["Ge", 0.9877, 0.8705, 0.3792], ["Ge", 0.5151, 0.9548, 0.3863], ["Ge", 0.7157, 0.928, 0.7473], ["Mg", 0.7783, 0.1004, 0.0619], ["O", 0.0787, 0.8918, 0.2559], ["Ge", 0.6001, 0.3677, 0.5981], ["O", 0.1137, 0.6044, 0.1229], ["O", 0.7195, 0.0015, 0.6173], ["O", 0.4172, 0.0549, 0.9354], ["Mg", 0.2622, 0.8547, 0.2864], ["Ge", 0.0981, 0.9096, 0.1054], ["O", 0.979, 0.4067, 0.1085], ["O", 0.1558, 0.4897, 0.8773], ["O", 0.2902, 0.5704, 0.5339], ["Ge", 0.9265, 0.3117, 0.9948], ["O", 0.0728, 0.2741, 0.9596], ["O", 0.2584, 0.24, 0.8446], ["O", 0.5626, 0.2391, 0.9529], ["O", 0.7117, 0.3706, 0.7004], ["O", 0.999, 0.8347, 0.023], ["O", 0.6381, 0.0344, 0.3496], ["O", 0.6613, 0.4571, 0.9342], ["Mg", 0.5446, 0.4384, 0.2916], ["Ge", 0.4348, 0.9798, 0.8097], ["O", 0.6222, 0.0591, 0.0915], ["O", 0.514, 0.6263, 0.2876], ["O", 0.8405, 0.8738, 0.3559], ["O", 0.3488, 0.8615, 0.8426], ["Ge", 0.3059, 0.7656, 0.7394], ["O", 0.0438, 0.2092, 0.3976], ["O", 0.0803, 0.5363, 0.6631], ["O", 0.8002, 0.2821, 0.0839], ["O", 0.4994, 0.6079, 0.5046], ["Mg", 0.1929, 0.7168, 0.5169], ["Ge", 0.4156, 0.5596, 0.6188], ["O", 0.9468, 0.5417, 0.3262], ["O", 0.4967, 0.4258, 0.1181], ["Mg", 0.6081, 0.2141, 0.4012], ["O", 0.54, 0.8176, 0.4356], ["O", 0.1267, 0.4081, 0.2952], ["O", 0.8028, 0.9948, 0.8503], ["O", 0.2943, 0.7156, 0.3667], ["Ge", 0.8584, 0.8017, 0.0652], ["Ge", 0.2164, 0.6839, 0.0457], ["O", 0.3965, 0.1714, 0.1279], ["Ge", 0.3155, 0.9854, 0.5603], ["O", 0.439, 0.2259, 0.3627], ["O", 0.8687, 0.6996, 0.172], ["Ge", 0.7478, 0.9514, 0.2632], ["O", 0.8592, 0.178, 0.7057], ["O", 0.6109, 0.2106, 0.5929], ["O", 0.1381, 0.0429, 0.072], ["O", 0.8821, 0.3102, 0.3118], ["O", 0.3593, 0.0534, 0.7006], ["O", 0.0451, 0.7689, 0.4614], ["O", 0.9769, 0.6701, 0.8386], ["O", 0.377, 0.4649, 0.3341], ["Ge", 0.9921, 0.4038, 0.365], ["Ge", 0.8347, 0.7019, 0.817], ["Ge", 0.7576, 0.4464, 0.82], ["Ge", 0.1085, 0.6147, 0.7935], ["O", 0.1693, 0.7215, 0.6968], ["O", 0.7856, 0.8009, 0.7161], ["Ge", 0.5059, 0.1239, 0.035], ["Mg", 0.1604, 0.1202, 0.9307], ["O", 0.7942, 0.1764, 0.4705], ["Ge", 0.9072, 0.147, 0.3756], ["O", 0.2294, 0.3373, 0.5459], ["Ge", 0.541, 0.3828, 0.9741], ["O", 0.4485, 0.0245, 0.4998], ["O", 0.0918, 0.3065, 0.7165], ["O", 0.5731, 0.9258, 0.7906], ["Ge", 0.1457, 0.0887, 0.4213], ["Mg", 0.2888, 0.3341, 0.3859], ["O", 0.0564, 0.0599, 0.8113], ["Ge", 0.9162, 0.094, 0.8196], ["O", 0.3152, 0.8389, 0.601], ["O", 0.2065, 0.1007, 0.5619], ["O", 0.8869, 0.3983, 0.877], ["O", 0.3488, 0.6229, 0.0814], ["O", 0.4755, 0.426, 0.6625], ["O", 1.0, 0.0174, 0.431], ["O", 0.6121, 0.3868, 0.4535], ["Ge", 0.1514, 0.3439, 0.852], ["O", 0.9883, 0.3986, 0.5113], ["O", 0.7651, 0.5827, 0.7647], ["O", 0.41, 0.4378, 0.9223], ["Ge", 0.3898, 0.6033, 0.3921], ["Ge", 0.3754, 0.1299, 0.2693], ["Ge", 0.7672, 0.3438, 0.2146], ["O", 0.1986, 0.6981, 0.8993], ["O", 0.2249, 0.8197, 0.1122], ["O", 0.781, 0.7499, 0.9499], ["Mg", 0.2491, 0.2102, 0.6778], ["O", 0.2284, 0.9539, 0.423], ["O", 0.2418, 0.3974, 0.0969], ["O", 0.6451, 0.8374, 0.2353], ["O", 0.4011, 0.6482, 0.7391], ["Ge", 0.1073, 0.4047, 0.6017]]}, "structure_after_r2scan": {"lattice_angstrom": [[10.927, 0.363, -0.238], [0.363, 11.954, 0.397], [-0.238, 0.397, 11.772]], "sites_fractional": [["O", 0.8941, 0.1787, 0.9379], ["O", 0.8198, 0.9437, 0.1149], ["O", 0.7387, 0.5042, 0.213], ["Ge", 0.8446, 0.5955, 0.2737], ["Ge", 0.3752, 0.4805, 0.0248], ["O", 0.8228, 0.1052, 0.2411], ["O", 0.6312, 0.3146, 0.2417], ["Ge", 0.1201, 0.4598, 0.1384], ["Ge", 0.6297, 0.7437, 0.3358], ["O", 0.1927, 0.1163, 0.295], ["Ge", 0.7666, 0.1526, 0.6071], ["O", 0.4007, 0.9779, 0.2962], ["O", 0.7626, 0.6581, 0.3787], ["Ge", 0.973, 0.8772, 0.3787], ["Ge", 0.5193, 0.9567, 0.4104], ["Ge", 0.7335, 0.941, 0.7571], ["Mg", 0.7929, 0.122, 0.0654], ["O", 0.0756, 0.8867, 0.2618], ["Ge", 0.6068, 0.3766, 0.5918], ["O", 0.1312, 0.6066, 0.1217], ["O", 0.7331, 0.0117, 0.6225], ["O", 0.4037, 0.0127, 0.966], ["Mg", 0.2623, 0.8665, 0.3038], ["Ge", 0.0946, 0.9067, 0.1117], ["O", 0.979, 0.4286, 0.0768], ["O", 0.1571, 0.4939, 0.8628], ["O", 0.2846, 0.5708, 0.5416], ["Ge", 0.9375, 0.3252, 0.9763], ["O", 0.0955, 0.2835, 0.9525], ["O", 0.2896, 0.2235, 0.8585], ["O", 0.5447, 0.2011, 0.9501], ["O", 0.7313, 0.4482, 0.6442], ["O", 0.0064, 0.8265, 0.0259], ["O", 0.6231, 0.0465, 0.3502], ["O", 0.6498, 0.3614, 0.8451], ["Mg", 0.5659, 0.4693, 0.301], ["Ge", 0.4454, 0.9537, 0.8378], ["O", 0.6278, 0.0653, 0.1207], ["O", 0.5256, 0.643, 0.3046], ["O", 0.8177, 0.8899, 0.3475], ["O", 0.4116, 0.8157, 0.8541], ["Ge", 0.2997, 0.7416, 0.7782], ["O", 0.036, 0.2104, 0.4168], ["O", 0.0116, 0.533, 0.654], ["O", 0.8003, 0.3009, 0.0642], ["O", 0.5109, 0.6008, 0.5266], ["Mg", 0.1937, 0.7273, 0.5307], ["Ge", 0.414, 0.5544, 0.6347], ["O", 0.9794, 0.5189, 0.3131], ["O", 0.5269, 0.4217, 0.0517], ["Mg", 0.5969, 0.2218, 0.3766], ["O", 0.5701, 0.8192, 0.4471], ["O", 0.1395, 0.3714, 0.2667], ["O", 0.8552, 0.985, 0.8424], ["O", 0.3006, 0.7307, 0.3885], ["Ge", 0.8568, 0.8093, 0.0705], ["Ge", 0.2305, 0.695, 0.0487], ["O", 0.3638, 0.153, 0.1216], ["Ge", 0.3152, 0.9698, 0.5875], ["O", 0.408, 0.2232, 0.3506], ["O", 0.8779, 0.7043, 0.1786], ["Ge", 0.7211, 0.9727, 0.2405], ["O", 0.8981, 0.1747, 0.6893], ["O", 0.6351, 0.2315, 0.6374], ["O", 0.1112, 0.0419, 0.075], ["O", 0.8894, 0.3081, 0.2909], ["O", 0.3501, 0.0254, 0.729], ["O", 0.0301, 0.7765, 0.4742], ["O", 0.9558, 0.6571, 0.8473], ["O", 0.3849, 0.4891, 0.3337], ["Ge", 0.0192, 0.3758, 0.3755], ["Ge", 0.8013, 0.7002, 0.84], ["Ge", 0.7512, 0.4545, 0.7904], ["Ge", 0.073, 0.5969, 0.7714], ["O", 0.1611, 0.6942, 0.7023], ["O", 0.7571, 0.8008, 0.7293], ["Ge", 0.4897, 0.1015, 0.046], ["Mg", 0.1969, 0.1278, 0.9678], ["O", 0.7772, 0.1802, 0.4587], ["Ge", 0.8941, 0.1593, 0.361], ["O", 0.1563, 0.3914, 0.4773], ["Ge", 0.5264, 0.3449, 0.9261], ["O", 0.4567, 0.0067, 0.5316], ["O", 0.138, 0.322, 0.7068], ["O", 0.601, 0.9762, 0.8288], ["Ge", 0.139, 0.0798, 0.4327], ["Mg", 0.2936, 0.3635, 0.3733], ["O", 0.1012, 0.0804, 0.8236], ["Ge", 0.9451, 0.1021, 0.8226], ["O", 0.3015, 0.8283, 0.6394], ["O", 0.2107, 0.1023, 0.5681], ["O", 0.8956, 0.406, 0.8477], ["O", 0.3754, 0.6189, 0.0566], ["O", 0.4715, 0.4132, 0.6627], ["O", 0.987, 0.0225, 0.4212], ["O", 0.5932, 0.3724, 0.4471], ["Ge", 0.1964, 0.3488, 0.8519], ["O", 0.9336, 0.383, 0.5061], ["O", 0.7093, 0.5879, 0.8316], ["O", 0.3772, 0.4152, 0.8883], ["Ge", 0.3986, 0.6118, 0.407], ["Ge", 0.3464, 0.1239, 0.2685], ["Ge", 0.7663, 0.3589, 0.193], ["O", 0.2034, 0.7236, 0.9029], ["O", 0.2381, 0.8191, 0.1239], ["O", 0.7619, 0.768, 0.962], ["Mg", 0.2167, 0.1563, 0.7227], ["O", 0.2252, 0.9426, 0.4533], ["O", 0.2601, 0.4053, 0.0849], ["O", 0.6288, 0.8506, 0.2247], ["O", 0.4012, 0.6217, 0.7603], ["Ge", 0.0598, 0.4093, 0.5949]]}, "run_times": ["r²SCAN and HSE06 on the channel's crystal in our DFT code (4 atoms): 11 s on 16 vCPUs (Intel Xeon).", "melt, quench and vibrations of the glass with PET-MAD, 6 runs (112 atoms): 919 to 2,977 s each on 4 vCPUs (AMD EPYC, Intel Xeon).", "r²SCAN relaxation of the glass in our DFT code, 6 runs (112 atoms): 230 to 579 s each on 16 vCPUs (AMD EPYC, Intel Xeon).", "levels of the glass in our DFT code, once with HSE06 and twice with dielectric-dependent PBE0, 6 runs (112 atoms): 541 to 1,096 s each on 16 vCPUs (Intel Xeon).", "melt and quench of the insulator on the channel with PET-MAD, 10 runs (303 atoms): 1,066 to 5,552 s each on 16 vCPUs (AMD EPYC, Intel Xeon).", "r²SCAN relaxation of the stack in our DFT code, 10 runs (393 atoms): 546 to 1,120 s each on 16 vCPUs (Intel Xeon)."]}